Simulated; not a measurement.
{"formula": "Rb3CuF7", "space_group": "P4/mbm", "property": "magnetocrystalline anisotropy and orbital moments", "method": {"name": "r²SCAN with spin–orbit coupling, by second variation with a local stand-in for r²SCAN's exchange–correlation kernel in the spins' response", "program": "dft", "known_error": "On 20 ferromagnetic metals in our tests, given their measured structures and orders, it had the measured easy direction for 15 and the anisotropy constant within a factor of two for 10, but another order can reverse its sign."}, "notes": ["These values belong to the calculated collinear order, which may well not be the real one, and another order would have others.", "The finest k-mesh has 1,400 points, with 201 empty bands and a smearing of 0.1 eV.", "In the calculated order, spins are opposed in all of the Cu–Cu pairs at 5.56 Å and in none at 5.97 Å. The real crystal's pattern can be another.", "An element's sites are numbered as they come in the structure.", "The remaining notes are on the crystal's structure and ground state.", "Without a U, r²SCAN can turn an insulating oxide or halide with moments into a metal.", "r²SCAN can give a metal moments that are too large, or that the real one lacks, and can choose the wrong order."], "caution": "The crystal's structure or ground state is in some doubt; see the notes after the results.", "values": {"anisotropy_constant_MJ_per_m3": null}, "structure": {"cell": {"a": 7.869, "c": 5.973}, "sites": [["Rb", "2a", 0, 0, 0], ["Rb", "4h", 0.1835, 0.6835, 0.5], ["Cu", "2d", 0, 0.5, 0], ["F", "2b", 0, 0, 0.5], ["F", "4g", 0.1589, 0.6589, 0], ["F", "8k", 0.3829, 0.8829, 0.2223]], "relaxed_in": "r²SCAN", "starting_structure": "a calculated one from the Alexandria database"}, "ground_state": {"method": "r²SCAN", "program": "dft", "energy_above_hull_meV_per_atom": 7, "magnetic_order": "ferrimagnetic", "kind_of_order_is_decided_in_this_method": false}, "notes_on_the_results": {"notes": ["None of the figures below is given as a value, since it is an oxide or a halide that comes out as a metal, which is often false and then spoils the anisotropy.", "Spin–orbit coupling is added to the collinear state by second variation. In r²SCAN the spin moments within atomic spheres are Cu ±0.65, F1 0.12, F3 ±0.13 μB.", "The easiest direction comes out as c. Spins along [1 −1 0] cost 0.190 meV per magnetic atom more, and along [110], the hardest, 0.191. The barrier between the first two is K = 0.165 MJ/m³, to within about 0.041 from the k-points and their smearing. The order has less symmetry than the crystal, and these directions are for one of its domains.", "Orbital moments within atomic spheres, in second variation, with the spins along c and then along [1 −1 0], and positive where parallel to the atom's spin: Cu 0.024 and 0.039; F1 0.019 and 0.010 μB.", "The remaining notes are on the crystal's structure and ground state.", "The magnetic order is undecided, since the lowest states are too close to rank with confidence.", "The ground state's Fermi level lies less than 0.1 eV below a gap of about 0.8 eV, with 2 holes between them for every 22 atoms."]}, "run_times": {"this_property": ["r²SCAN single point with force-theorem magnetic anisotropy, 2 runs (22 atoms, 175 k-points, spin-polarised): 3.3 min and 11 min (1,400-point k-mesh for the non-self-consistent bands) on 16 vCPUs (Intel Xeon).", "pymatgen, Ewald sums of magnetic dipoles: 1 s on 4 vCPUs (Intel Xeon).", "Together these used 3.9 vCPU-hours."]}}